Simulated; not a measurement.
{"formula": "Hf3Cu4Sn4", "space_group": "I-42m", "property": "relaxed structure and formation energy", "method": {"name": "r²SCAN", "program": "dft", "known_error": "On alloys and other crystals with few anions or none in our tests, it missed measured formation enthalpies by 0.05 eV per atom and volumes by 1.5% on average. Its competing phases and elements may have used any of our builds. Put on one zero, their energies agreed within 0.13 meV per atom in nine of ten, but about one magnetic run in fifty ended in another state."}, "notes": ["A learned potential took the relaxation's first steps, and DFT finished it. No distortion of lower symmetry was looked for, except any that an order of spins or orbitals brings, so the crystal may be unstable against one.", "The values with spin–orbit coupling rest on a further run, with no atom moved. All the others leave it out.", "The hull is built from a list of measured and predicted phases of these elements, in the same method. Most of those were relaxed by a learned potential and then loosely by DFT, which in a few left the potential's cell as it was.", "In our tests the cohesive energies of 22 transition metals missed by 0.4 eV per atom on average, and a compound carries its elements' errors in proportion.", "A label such as Hf1 counts that element's sites, in the structure's order.", "The formation energy is relative to hcp Hf, fcc Cu and grey Sn.", "r²SCAN puts grey tin, the reference for Sn, about 0.1 eV per atom too far below white tin, the metal (against the real difference in Mehl et al., arXiv:2010.07168). So a metal's formation energy can be about 0.1 eV too high for each Sn atom, as our fit to measured intermetallics also finds, with a wide scatter. That changes its energy above the hull only where elemental Sn is a competing phase."], "caution": "Some of these results are doubtful; see the notes after them.", "values": {"formation_energy_eV_per_atom": -0.236, "energy_above_hull_meV_per_atom": 4, "cohesive_energy_eV_per_atom": 4.57, "band_gap_eV": 0.0, "states_at_fermi_level_per_eV_per_atom": 0.04, "unenhanced_sommerfeld_coefficient_mJ_per_K2_per_mol_of_atoms": 0.08, "density_g_per_cm3": 9.18, "volume_Å3_per_atom": 20.79, "magnetic_order": "none", "formation_energy_with_spin_orbit_eV_per_atom": -0.234, "band_gap_with_spin_orbit_eV": 0.0, "states_at_fermi_level_with_spin_orbit_per_eV_per_atom": 0.04, "dimensions_of_bonding": 3, "is_polar": false, "nearest_neighbours_Å": {"Cu–Sn": 2.61, "Hf–Cu": 2.62}, "neighbours": {"Hf1": "4 Cu at 2.62 Å and 6 Sn (4 at 3.06 and 2 at 3.17 Å)", "Hf2": "4 Cu at 2.64 Å and 6 Sn (2 at 3.05 and 4 at 3.06 Å)", "Cu": "4 Sn (1 at 2.61, 2 at 2.65 and 1 at 2.68 Å) and 3 Hf (1 at 2.62 and 2 at 2.64 Å)", "Sn1": "4 Cu at 2.65 Å and 4 Hf (2 at 3.05 and 2 at 3.06 Å)", "Sn2": "4 Cu (2 at 2.61 and 2 at 2.68 Å) and 5 Hf (4 at 3.06 and 1 at 3.17 Å)"}, "lowest_mixture_of_other_formulas": [{"formula": "HfCuSn", "space_group": "P6_3mc", "share_of_atoms": 0.545, "formation_energy_eV_per_atom": -0.292, "structure_is_from": "the Materials Project"}, {"formula": "Cu2HfSn", "space_group": "P6_3/mmc", "share_of_atoms": 0.364, "formation_energy_eV_per_atom": -0.222, "structure_is_from": "Alexandria"}, {"formula": "Sn", "share_of_atoms": 0.091}], "energy_above_that_mixture_meV_per_atom": 4}, "structure": {"cell": {"a": 6.121, "c": 12.21}, "sites": [["Hf", "2a", 0, 0, 0], ["Hf", "4d", 0, 0.5, 0.25], ["Cu", "8i", 0.2455, 0.2455, 0.1256], ["Sn", "4c", 0, 0.5, 0], ["Sn", "4e", 0, 0, 0.2598]], "relaxed_in": "r²SCAN", "before_relaxation": {"source": "a calculated one from the Open Quantum Materials Database", "space_group": "I-42m", "cell": {"a": 6.148, "c": 12.293}, "sites": [["Hf", "2a", 0, 0, 0], ["Hf", "4d", 0, 0.5, 0.25], ["Cu", "8i", 0.2473, 0.2473, 0.1246], ["Sn", "4c", 0, 0.5, 0], ["Sn", "4e", 0, 0, 0.2584]]}}, "notes_on_the_results": {"notes": ["The states at the Fermi level are averaged over about 0.1 eV. Its bands overlap so little that this average may be what gives it most of them, so they and the Sommerfeld coefficient are only rough.", "Another structure of this formula, one built by analogy with a form of Hf₃Cu₄Si₄, in space group Immm, lies 94 meV per atom above the crystal.", "No lower state came from starting with parallel spins.", "Any gap is under 0.05 eV, as the valence and conduction bands touch or nearly do.", "With spin–orbit coupling it has no gap, as the valence and conduction bands overlap by at least 0.02 eV. Without it there is none, as they touch.", "Its bands, in r²SCAN, touch or overlap only slightly, and that functional can close a real gap."]}, "run_times": {"relaxation_and_ground_state": ["The learned potential PET-MAD, first guess at the structure, which DFT may not use (11 atoms): 13 s on 4 vCPUs (AMD EPYC).", "r²SCAN single point, 6 runs (11 atoms): from 13 s (75 k-points, spin-polarised) to 32 s (392 k-points) on 4 vCPUs (AMD EPYC), summing to 2.1 min.", "r²SCAN relaxation (11 atoms, 75 k-points, 5 steps): 27 s on 4 vCPUs (AMD EPYC).", "r²SCAN single point with band energies, 2 runs (11 atoms, 200 k-points): 13 s (bands at 114 k-points) and 45 s (bands at 305 k-points) on 16 vCPUs (AMD EPYC).", "r²SCAN single point with band energies (11 atoms, 200 k-points, bands at 11 k-points): 21 s on 4 vCPUs (AMD EPYC).", "r²SCAN single point with density of states (11 atoms, 75 k-points, 600-point k-mesh for the density of states): 45 s on 4 vCPUs (AMD EPYC).", "r²SCAN+SOC single point with density of states (11 atoms, 75 k-points, 600-point k-mesh for the density of states): 2.1 min on 16 vCPUs (AMD EPYC).", "r²SCAN+SOC single point with band energies (11 atoms, 75 k-points, bands at 10 k-points): 18 s on 16 vCPUs (AMD EPYC).", "Together these used 70 vCPU-minutes."]}}